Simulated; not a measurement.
{"formula": "Ag2Au2Zn", "space_group": "C2/c", "property": "electric field gradients and quadrupole couplings", "method": {"name": "r²SCAN", "program": "dft", "known_error": "These runs use's own PAW data, which differ from the ground state's."}, "notes": ["The gradients are for atoms at rest. Vzz is the tensor's principal value of largest size. A coupling is the size of eQVzz/h, for the isotope's tabulated quadrupole moment Q (Stone, IAEA, INDC(NDS)-0833, 2021).", "Spin–orbit coupling is left out, which can move the gradients at and beside Au. In our tests it moved some heavy elements' by next to nothing, and Bi's in Bi₂Se₃ by over half."], "caution": "Some of these results are doubtful; see the notes after them.", "values": {"sites": {"Ag": {"Vzz_1e21_V_per_m2": -1.63, "asymmetry": 0.49}, "Au": {"Vzz_1e21_V_per_m2": -4.87, "asymmetry": 0.88, "Vzz_axis": "at 83° to its shortest bond (to Zn)", "isotope": "197Au", "quadrupole_coupling_size_MHz": 64.4, "highest_NQR_line_MHz": 36.1}, "Zn": {"Vzz_1e21_V_per_m2": -1.26, "asymmetry": 0.79, "isotope": "67Zn", "quadrupole_coupling_size_MHz": 3.71, "highest_NQR_line_MHz": 1.01}}}, "structure": {"cell": {"a": 9.767, "b": 5.066, "c": 7.372, "beta": 113.44}, "sites": [["Ag", "8f", 0.0992, 0.1563, 0.4503], ["Au", "8f", 0.1938, 0.3462, 0.1434], ["Zn", "4e", 0, 0.6513, 0.25]], "relaxed_in": "r²SCAN", "starting_structure": "a calculated one from the Alexandria database"}, "ground_state": {"method": "r²SCAN", "program": "dft", "energy_above_hull_meV_per_atom": 34, "magnetic_order": "none"}, "notes_on_the_results": {"notes": ["By Löwdin's projections in the DFT code, Au's d orbitals hold 9.80 electrons, and dxy + dx²−y² − (dxz + dyz)/2 − dz² is 0.00, with z along the axis of Vzz. These counts move charge from anions to cations, so they compare only between sites with like neighbours, and to about 0.03 electron. A positive imbalance makes Vzz more positive, but uneven p orbitals, which aren't counted, often outweigh it.", "The gradient at Au is less sure than the known error says. Those of linear gold(I) were 11 to 38% too small, and those of square-planar gold(III) up to 1.9 mm/s off, most of all where the measured one is near zero.", "At Ag and Zn, a coarser mesh of k-points may change the gradient by up to a quarter, or by 0.04 × 10²¹ V/m² where it is small.", "Where the asymmetry is near 1, Vzz's sign and axis say little."]}, "run_times": {"this_property": ["r²SCAN single point with electric field gradients (10 atoms, 2,560 k-points): 51 s on 16 vCPUs (Intel Xeon).", "r²SCAN single point with electric field gradients on a coarser k-mesh as a check (10 atoms, 1,176 k-points): 25 s on 16 vCPUs (Intel Xeon).", "r²SCAN single point (10 atoms, 540 k-points): 23 s on 16 vCPUs (AMD EPYC).", "Together these used 26 vCPU-minutes."]}}